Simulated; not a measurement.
{"formula": "AgRhF4", "space_group": "P2_1/c", "property": "large polarons", "method": {"name": "r²SCAN, by Fröhlich's model and Feynman's solution of it, from the band masses, the Born charges and the vibrations at Γ", "program": "dft", "known_error": "In our tests on six simple semiconductors and halides, the electrons' coupling lay within 20% of the value that follows from measurements in five (listed by Devreese, arXiv:cond-mat/0004497) and was half of it in CuCl (whose measured phonon we took from memory), and holes, edges of d or f bands and compounds of Pb, Bi or Po weren't tested."}, "notes": ["Masses are in electron masses, at the polar phonons' energy from each band edge, and α is the Fröhlich coupling. The model leaves out short-range forces, which can trap a carrier whatever its α.", "Here k is in the reciprocal vectors of the cell that is given.", "The remaining notes are on the crystal's structure and ground state.", "r²SCAN puts Cu's and Ag's filled d levels too high, so such a compound's gap is typically 1 to 2 eV too narrow, and can close."], "caution": "Some of these results are doubtful; see the notes after them.", "values": {"electron_frohlich_coupling": null, "electron_polaron_binding_meV": null, "electron_polaron_mass_m_e": null, "hole_frohlich_coupling": null, "hole_polaron_binding_meV": null, "hole_polaron_mass_m_e": null, "mean_longitudinal_polar_phonon_meV": null}, "structure": {"cell": {"a": 6.086, "b": 4.974, "c": 5.222, "beta": 95.63}, "sites": [["Ag", "2a", 0, 0, 0], ["Rh", "2d", 0.5, 0, 0.5], ["F", "4e", 0.1963, 0.1244, 0.4009], ["F", "4e", 0.3928, 0.6674, 0.3118]], "relaxed_in": "r²SCAN", "starting_structure": "a guess, made by putting other elements into another crystal's structure, and relaxing or resizing it with learned potentials"}, "ground_state": {"method": "r²SCAN", "program": "dft", "energy_above_hull_meV_per_atom": 4, "magnetic_order": "none"}, "notes_on_the_results": {"notes": ["A polar vibration is so soft that the coupling depends on small errors in the forces. The lowest polar one lies at 26 cm⁻¹, and its kinetic energy is 88% Ag. Adding (2.5 meV)² to the square of each vibration's energy changes the coupling by more than our limit of 8%.", "ε∞ is 4.50 and ε₀ is 9.93, and 1/ε∞ − 1/ε₀, as a mean over directions, is 0.120. The longitudinal polar modes that screen most lie between 4 and 72 meV. One mean stands for them only roughly. Of all this, only ε∞ counts as a value.", "Electrons, at the zone-boundary point k = (0.5, 0, 0): the conductivity mass is 3.7, and α uses ⟨√m⟩² = 3.9. Summed over the polar modes, α is 8.08, and with a mean phonon of 16 meV the length √(ħ/2mω) is 7.7 Å. The polaron is bound by 161 meV, and its mass is 190. The polaron's binding and mass are unsure, since so strongly coupled a carrier may well trap itself and hop, which a large polaron's model doesn't describe. None of these numbers for the electrons counts as a value, since they rest on that soft vibration.", "Holes, at Γ: the conductivity mass is 2.3, and α uses ⟨√m⟩² = 2.6. Summed over the polar modes, α is 6.60, and with a mean phonon of 16 meV the length √(ħ/2mω) is 9.6 Å. The polaron is bound by 120 meV, and its mass is 44. With the band's anisotropy, the coupling is taken to add to the polaron's mass as α = 7.33 would in a round band. By direction and band, the masses run from about 1.3 to 4.8 or more, so one mass stands for them only roughly. The polaron's binding and mass are unsure, since so strongly coupled a carrier may well trap itself and hop, which a large polaron's model doesn't describe. None of these numbers for the holes counts as a value, since they rest on that soft vibration.", "With so narrow a calculated gap, ε∞ and a light band's mass can be far off, and the polarons' values with them."]}, "run_times": {"this_property": ["r²SCAN DFPT Γ-point phonons, permittivity and Born charges with their ground state (12 atoms, 150 k-points, further k-points of its own for the field's response): 1.8 min on 16 vCPUs (Intel Xeon).", "r²SCAN DFPT Γ-point phonons with their ground state (12 atoms, 560 k-points): 2.2 min on 16 vCPUs (Intel Xeon).", "r²SCAN single point with band energies, 2 runs (12 atoms, 150 k-points, bands at 105 k-points): 9 s each on 16 vCPUs (Intel Xeon).", "Together these used 70 vCPU-minutes."]}}